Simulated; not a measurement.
{"material": "amorphous SiO₂/largely crystalline HfO₂ with an oxide layer of 75% Pa and 25% V", "family": "dipole layers between amorphous silica and largely crystalline hafnia", "design": {"dopant": "V", "codopant": "Pa", "share": 75}, "added_cations_1e14_per_cm2": {"Pa": 5.44, "V": 1.81}, "method": "Learned potentials made this structure. NEP89 quenched the two films, and PET-MAD relaxed them, and then, with every mass set to 25 u, melted the middle of the stack at 5000 K, held it at 3200 K for 4.5 ps, cooled it to 1400 K in 9 ps and then to 100 K, and relaxed it. r²SCAN at 500 eV (PAW, Γ point, dipole correction) then relaxed it for up to 12 steps, towards 0.12 eV/Å. Atoms tagged 0 stayed where the potentials put them, and those tagged 2 moved as one body. The undoped stacks' and crystalline oxides' values were calculated beforehand in the DFT code, with the same PAW files. A threshold shift is the vacuum step of a blank, which is the same stack with a layer of HfO₂, less this stack's.", "check_against_measurements": "This method missed its check: for six elements, differences between mean shifts were 0.32 V off, where 0.25 was allowed and predicting no change gives 0.44. That supports a large change's direction, and not its size. The other quantities are unchecked. No measured shift was compared for Pa. No measured shift was compared for V.", "limits": "There is no silicon channel, gate metal or fixed charge, and the layer was put at the interface by hand. The potentials have no explicit long-range electrostatics. PET-MAD's energies favour large dipoles more than r²SCAN's do, so it probably exaggerates differences between layers. The slab's free faces can set its gap. The melt's height is fixed by an assumed volume for each oxide, which the added thickness mostly repeats.", "note": "This is one small glass. Its step scatters from glass to glass by 0.6 to 1.2 V, depending on the layer, so only the mean of many is a prediction. A state's shares are as the DFT code divides it among the atoms, and another division would give other shares.", "zero_of_the_shifts": "The blank only adds HfO₂ to HfO₂, which should shift nothing, yet its vacuum step lies 0.26 ± 0.05 V from that of the stack with no layer, for an unknown cause. So the zero of these shifts is unsure by about that much, and those from the blank were mostly more negative than the measured ones.", "threshold_shift_of_all_cells_V": {"mean": -0.267, "standard_error": 0.06, "cells": 127, "mean_from_the_stack_with_no_layer": -0.001}, "r2SCAN": {"vacuum_step_hafnia_less_silica_eV": -0.429, "slab_gap_eV": 1.375, "highest_filled_state_shares": {"O": 0.96, "Si": 0.0, "Hf": 0.04, "Pa": 0.0, "V": 0.0}, "lowest_empty_state_shares": {"O": 0.28, "Si": 0.02, "Hf": 0.0, "Pa": 0.02, "V": 0.68}, "threshold_shift_V": -1.432, "largest_force_left_eV_per_angstrom": 0.217, "dopants": {"Pa": {"effective_coordination_number": 5.3, "oxygen_bond_angstrom": 2.171, "share_of_its_oxygens_on_Si": 0.31, "share_of_its_oxygens_on_Hf": 0.52}, "V": {"effective_coordination_number": 3.78, "oxygen_bond_angstrom": 1.701, "share_of_its_oxygens_on_Si": 0.38, "share_of_its_oxygens_on_Hf": 0.0}}, "Si_O_Si_bridges": 39, "oxygens_on_one_Si": 18, "O_O_bonds": 0}, "structure_from_the_learned_potentials": {"cell_angstrom": [10.5, 10.5, 30.0], "elements": "O O O O Si O Si O O O O O Si O O Si Si Si O Si Si O O O Si O Si O O Si O O O Si O O O O O Si Si O O Si O O O O O Si Si O O O O O O Si Si O Si O O O Si Si O O Si O O Si O Hf Hf O O O O O O O O O O O O Hf O O Hf Hf O O O Hf Hf O O Hf O Hf Hf O Hf Hf Hf Hf O O Hf O Hf O O O O O O O O O O Hf O O O O Hf Hf Hf Hf O O O O Hf O Hf O O Hf O O Pa O Pa Pa Pa O O O O O O Pa O O O O Pa O O O V O O V O O O O", "tags": "0100111100100001010001101111000100100000111011001000101111110001101011012121122222111221122212221112111211211122221211112111212221121222222121111111111111111111111111111111", "positions_angstrom": [[7.958, 3.794, 7.725], [6.375, 8.619, 10.038], [5.118, 6.359, 5.425], [9.864, 5.05, 6.174], [2.928, 9.64, 9.669], [0.701, 3.238, 9.866], [3.152, 4.635, 10.839], [0.78, 9.842, 12.328], [9.252, 0.925, 7.877], [0.346, 1.408, 5.744], [0.576, 1.891, 12.035], [6.62, 9.999, 7.739], [1.799, 3.466, 8.688], [5.679, 4.941, 7.514], [5.818, 0.955, 5.566], [1.856, 7.411, 11.046], [1.825, 1.175, 6.421], [3.884, 6.626, 15.852], [1.164, 7.209, 6.632], [4.845, 2.131, 6.117], [5.746, 4.946, 5.881], [6.342, 3.467, 9.815], [2.22, 3.884, 11.916], [1.703, 10.051, 6.427], [0.705, 3.413, 11.49], [1.146, 9.066, 14.734], [6.812, 9.873, 10.991], [2.816, 6.743, 17.09], [5.318, 7.782, 7.755], [0.31, 5.913, 7.206], [3.46, 8.271, 6.08], [7.81, 9.523, 12.186], [8.858, 8.914, 8.906], [5.643, 9.071, 8.688], [0.454, 7.74, 10.292], [2.117, 8.838, 8.505], [7.311, 4.863, 5.416], [4.976, 3.59, 5.365], [1.847, 2.175, 7.709], [2.095, 8.552, 6.907], [9.532, 7.536, 9.498], [8.578, 6.804, 10.589], [7.566, 0.458, 10.019], [9.296, 1.217, 6.247], [8.646, 4.998, 14.443], [3.217, 3.792, 9.435], [4.357, 10.012, 9.006], [9.771, 6.56, 8.232], [6.101, 0.123, 14.009], [6.4, 3.652, 8.198], [5.002, 7.804, 6.155], [8.697, 2.614, 5.671], [2.497, 6.051, 10.495], [8.28, 0.032, 5.698], [10.133, 0.288, 10.18], [7.239, 4.184, 12.253], [5.36, 10.34, 11.541], [8.914, 0.031, 9.183], [5.028, 0.626, 12.91], [1.546, 7.35, 12.642], [6.719, 10.214, 6.102], [3.318, 1.574, 5.843], [5.481, 2.404, 7.627], [5.719, 3.722, 14.336], [0.805, 0.506, 11.227], [8.514, 4.124, 6.229], [2.188, 0.43, 10.329], [6.064, 8.851, 5.477], [10.257, 1.772, 16.928], [3.763, 8.075, 15.082], [1.253, 4.799, 7.939], [0.634, 8.55, 13.278], [6.182, 2.458, 22.811], [2.878, 0.982, 18.273], [7.647, 2.455, 24.204], [3.175, 1.199, 16.222], [0.376, 4.291, 20.963], [0.929, 5.958, 22.815], [0.93, 9.462, 22.811], [0.932, 2.461, 22.821], [8.905, 9.471, 22.614], [3.693, 7.712, 24.57], [7.964, 0.558, 20.348], [1.563, 4.488, 18.555], [9.715, 5.347, 18.392], [6.499, 4.203, 24.633], [3.656, 9.472, 22.615], [4.904, 9.584, 20.193], [3.79, 3.079, 17.924], [3.692, 4.21, 24.581], [5.069, 7.706, 23.105], [7.652, 5.955, 24.203], [7.379, 4.343, 20.607], [1.254, 7.71, 24.623], [8.908, 2.459, 22.622], [5.063, 0.708, 23.103], [3.378, 4.303, 19.591], [8.112, 2.328, 14.531], [2.887, 9.803, 19.698], [10.313, 0.711, 23.106], [0.063, 0.588, 20.943], [2.562, 8.025, 18.685], [9.32, 9.633, 20.336], [6.505, 7.706, 24.629], [0.399, 6.09, 19.991], [2.93, 9.886, 15.214], [7.652, 9.459, 24.2], [0.586, 2.394, 20.218], [6.757, 9.21, 19.153], [5.446, 6.521, 16.253], [2.402, 5.958, 24.2], [6.179, 9.457, 22.815], [2.4, 2.459, 24.209], [8.939, 4.21, 24.577], [10.404, 0.402, 16.105], [1.248, 0.708, 24.632], [4.816, 5.42, 18.859], [5.91, 1.653, 16.32], [2.372, 6.419, 20.003], [0.629, 7.454, 18.241], [8.939, 0.707, 24.578], [9.132, 2.796, 19.737], [4.544, 8.183, 18.478], [5.975, 5.836, 20.439], [6.496, 0.708, 24.629], [5.469, 0.838, 21.026], [3.69, 0.711, 24.577], [1.251, 4.212, 24.635], [10.317, 7.711, 23.101], [7.144, 2.232, 20.885], [0.01, 8.945, 16.754], [10.316, 4.207, 23.109], [9.485, 9.592, 18.386], [8.906, 5.961, 22.617], [8.944, 7.712, 24.571], [3.659, 5.956, 22.617], [2.4, 9.462, 24.198], [3.656, 2.463, 22.623], [5.064, 4.204, 23.108], [3.377, 5.09, 15.413], [6.18, 5.954, 22.818], [6.245, 7.662, 17.698], [8.674, 1.881, 17.374], [4.828, 4.208, 21.036], [0.936, 5.296, 16.742], [9.631, 7.975, 13.32], [6.907, 0.525, 17.835], [4.612, 3.228, 16.035], [7.584, 9.067, 14.281], [7.231, 6.348, 18.866], [3.579, 0.368, 13.557], [2.584, 2.31, 19.938], [5.279, 7.698, 20.988], [10.149, 4.518, 11.984], [6.548, 9.295, 16.484], [8.057, 4.066, 18.454], [7.006, 4.063, 16.505], [4.824, 0.388, 18.462], [0.138, 3.248, 16.329], [5.267, 2.177, 12.279], [8.693, 6.052, 12.579], [4.65, 4.793, 11.466], [0.294, 6.703, 15.653], [6.556, 2.495, 18.95], [5.904, 3.583, 11.5], [10.14, 7.752, 20.86], [7.107, 7.166, 13.451], [7.467, 3.753, 14.791], [8.827, 8.45, 15.806], [3.001, 8.533, 10.843], [2.113, 9.544, 17.205], [0.772, 1.606, 18.259]]}, "structure_after_r2SCAN": {"cell_angstrom": [10.5, 10.5, 30.0], "elements": "O O O O Si O Si O O O O O Si O O Si Si Si O Si Si O O O Si O Si O O Si O O O Si O O O O O Si Si O O Si O O O O O Si Si O O O O O O Si Si O Si O O O Si Si O O Si O O Si O Hf Hf O O O O O O O O O O O O Hf O O Hf Hf O O O Hf Hf O O Hf O Hf Hf O Hf Hf Hf Hf O O Hf O Hf O O O O O O O O O O Hf O O O O Hf Hf Hf Hf O O O O Hf O Hf O O Hf O O Pa O Pa Pa Pa O O O O O O Pa O O O O Pa O O O V O O V O O O O", "tags": "0100111100100001010001101111000100100000111011001000101111110001101011012121122222111221122212221112111211211122221211112111212221121222222121111111111111111111111111111111", "positions_angstrom": [[7.958, 3.794, 7.725], [6.352, 8.651, 10.063], [5.118, 6.359, 5.425], [9.864, 5.05, 6.174], [2.932, 9.638, 9.673], [0.718, 3.227, 9.871], [3.172, 4.623, 10.832], [0.847, 9.856, 12.371], [9.252, 0.925, 7.877], [0.346, 1.408, 5.744], [0.574, 1.889, 12.042], [6.62, 9.999, 7.739], [1.799, 3.466, 8.688], [5.679, 4.941, 7.514], [5.818, 0.955, 5.566], [1.873, 7.41, 11.069], [1.825, 1.175, 6.421], [4.268, 6.846, 16.008], [1.164, 7.209, 6.632], [4.845, 2.131, 6.117], [5.746, 4.946, 5.881], [6.381, 3.481, 9.814], [2.267, 3.841, 11.908], [1.703, 10.051, 6.427], [0.74, 3.402, 11.494], [1.519, 9.129, 14.765], [6.886, 9.848, 11.048], [3.206, 6.988, 17.263], [5.318, 7.782, 7.755], [0.31, 5.913, 7.206], [3.46, 8.271, 6.08], [7.912, 9.433, 12.202], [8.858, 8.914, 8.906], [5.643, 9.071, 8.688], [0.461, 7.723, 10.321], [2.117, 8.838, 8.505], [7.311, 4.863, 5.416], [4.976, 3.59, 5.365], [1.847, 2.175, 7.709], [2.095, 8.552, 6.907], [9.542, 7.54, 9.502], [8.592, 6.825, 10.606], [7.611, 0.442, 10.055], [9.296, 1.217, 6.247], [8.957, 5.089, 14.429], [3.223, 3.799, 9.419], [4.357, 10.012, 9.006], [9.771, 6.56, 8.232], [6.484, 0.291, 14.078], [6.4, 3.652, 8.198], [5.002, 7.804, 6.155], [8.697, 2.614, 5.671], [2.492, 6.037, 10.521], [8.28, 0.032, 5.698], [10.175, 0.252, 10.184], [7.29, 4.462, 12.177], [5.494, 10.397, 11.684], [8.94, 0.029, 9.196], [5.325, 0.748, 13.048], [1.6, 7.358, 12.674], [6.719, 10.214, 6.102], [3.318, 1.574, 5.843], [5.481, 2.404, 7.627], [6.183, 3.703, 14.532], [0.829, 0.5, 11.248], [8.514, 4.124, 6.229], [2.207, 0.431, 10.34], [6.064, 8.851, 5.477], [10.902, 1.962, 17.096], [4.113, 8.337, 15.287], [1.253, 4.799, 7.939], [0.823, 8.617, 13.399], [6.439, 2.582, 22.963], [3.469, 1.218, 18.566], [7.904, 2.579, 24.356], [3.722, 1.417, 16.485], [0.822, 4.425, 21.108], [1.186, 6.082, 22.967], [1.186, 9.586, 22.963], [1.188, 2.585, 22.973], [9.162, 9.595, 22.766], [3.95, 7.836, 24.722], [8.305, 0.791, 20.329], [2.108, 4.812, 18.621], [10.22, 5.546, 18.588], [6.756, 4.327, 24.785], [3.913, 9.596, 22.767], [5.476, 9.685, 20.345], [4.394, 3.279, 18.177], [3.948, 4.334, 24.733], [5.326, 7.83, 23.257], [7.908, 6.079, 24.355], [7.84, 4.39, 20.761], [1.511, 7.834, 24.775], [9.164, 2.583, 22.774], [5.32, 0.832, 23.255], [3.818, 4.565, 19.756], [8.646, 2.418, 14.731], [3.426, 10.044, 19.857], [10.57, 0.835, 23.258], [0.299, 0.684, 21.083], [3.007, 8.24, 18.901], [9.514, 9.707, 20.436], [6.761, 7.83, 24.781], [0.853, 6.279, 20.231], [3.159, 10.141, 15.431], [7.908, 9.584, 24.352], [1.034, 2.483, 20.471], [7.361, 9.205, 19.447], [5.822, 6.687, 16.422], [2.658, 6.082, 24.352], [6.435, 9.581, 22.967], [2.657, 2.583, 24.361], [9.196, 4.334, 24.729], [11.418, 0.726, 16.184], [1.504, 0.832, 24.784], [5.265, 5.739, 19.1], [6.419, 1.772, 16.494], [2.819, 6.629, 20.232], [1.085, 7.673, 18.524], [9.195, 0.831, 24.73], [9.733, 2.961, 19.742], [4.998, 8.409, 18.658], [6.479, 5.949, 20.679], [6.753, 0.832, 24.781], [5.807, 0.995, 21.186], [3.946, 0.835, 24.729], [1.508, 4.336, 24.787], [10.573, 7.835, 23.254], [7.389, 2.368, 21.02], [0.448, 9.187, 16.874], [10.572, 4.331, 23.261], [9.831, 9.772, 18.455], [9.163, 6.085, 22.77], [9.2, 7.836, 24.723], [3.916, 6.08, 22.769], [2.657, 9.587, 24.351], [3.913, 2.587, 22.775], [5.32, 4.328, 23.26], [3.756, 5.309, 15.587], [6.437, 6.078, 22.97], [6.641, 7.686, 17.948], [9.277, 1.85, 17.432], [5.284, 4.321, 21.17], [1.314, 5.65, 16.952], [9.818, 8.02, 13.544], [7.515, 0.626, 17.939], [5.066, 3.304, 16.233], [7.86, 9.144, 14.389], [7.73, 6.379, 19.066], [3.91, 0.583, 13.786], [3.05, 2.563, 20.126], [5.705, 7.797, 21.155], [10.214, 4.547, 11.965], [7.158, 9.205, 16.713], [8.589, 4.209, 18.634], [7.505, 4.181, 16.674], [5.474, 0.507, 18.625], [0.573, 3.538, 16.619], [5.553, 2.288, 12.379], [8.868, 6.147, 12.603], [4.67, 4.798, 11.45], [0.324, 7.184, 16.136], [7.103, 2.641, 19.019], [6.011, 3.694, 11.498], [10.43, 7.894, 21.031], [7.382, 7.196, 13.625], [7.919, 3.8, 14.986], [9.389, 9.666, 15.58], [3.016, 8.529, 10.843], [2.517, 9.667, 17.387], [1.339, 1.774, 18.48]]}, "run_times": ["melt and quench of 2 cells with the learned potential PET-MAD, 64 runs (172 atoms): 1,989 to 6,439 s each on 4 vCPUs (AMD EPYC, Intel Xeon).", "r²SCAN relaxation, 128 runs (172 atoms): 423 to 2,079 s each on 16 vCPUs (AMD EPYC, Intel Xeon).", "HSE06 single point, 4 runs (172 atoms): 623 to 1,666 s each on 16 vCPUs (AMD EPYC, Intel Xeon)."]}